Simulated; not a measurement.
{"formula": "MgCu5Zn4", "space_group": "P4/mmm", "property": "Bader charges", "method": {"name": "r²SCAN, with Bader's analysis of the density", "program": "our DFT code", "known_error": "In our tests on over 100 crystals, our DFT code's and VASP's mean charges of an element differed by 0.01 e in the median, and by about 0.3 e at most, in perchlorates, where our DFT code's match a calculation with all the electrons."}, "notes": ["Sites are numbered by element in the order of the structure's list, and are given only where an element's atoms differ by 0.05 e or more.", "A Bader charge is not an oxidation state: in a salt it's usually smaller, and in an alloy it also counts how the atoms share the space.", "Our own script averages the atoms' charges, and gives any maximum of the density on a bond between two like atoms of a non-metal or metalloid to those atoms.", "Electrons between the atoms, as in an electride, count as an atom's unless the density has a maximum there."], "structure": {"cell": {"a": 2.967, "c": 14.719}, "sites": [["Mg", "1a", 0, 0, 0], ["Cu", "1d", 0.5, 0.5, 0.5], ["Cu", "2h", 0.5, 0.5, 0.1168], ["Cu", "2h", 0.5, 0.5, 0.3071], ["Zn", "2g", 0, 0, 0.2098], ["Zn", "2g", 0, 0, 0.4036]], "relaxed_in": "r²SCAN", "starting_structure": "a calculated one from the Alexandria database"}, "values": {"mean_charges_e": {"Mg": 1.56, "Cu": -0.43, "Zn": 0.15}, "charges_of_unlike_sites_e": {"Cu1": -0.17, "Cu2": -0.83, "Cu3": -0.17}, "mean_basin_volumes_Å3": {"Mg": 5.7, "Cu": 14.8, "Zn": 12.4}}, "ground_state": {"method": "r²SCAN", "program": "our DFT code", "energy_above_hull_meV_per_atom": 33, "magnetic_order": "none"}, "run_times": {"this_property": ["Our DFT code, r²SCAN single point with Bader charges (10 atoms, 676 k-points): 36 s on 4 vCPUs (AMD EPYC)."]}}